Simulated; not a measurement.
{"material": "Ni₃B on O-terminated diamond(001)", "family": "contacts to diamond", "design": {"semiconductor": "diamond", "face": "(001)", "contact": "Ni3B", "termination": "O"}, "name": "Ni₃B on O-terminated diamond(001)", "semiconductor": "diamond", "semiconductor_face": "(001)", "contact": "Ni3B", "contact_structure": "relaxed from COD 8102955", "contact_space_group": "Pnma", "spin": "none, so any magnetic order is left out", "terminating_element": "O", "segregated_element": null, "method": "Periodic cells of alternating semiconductor and contact, each with two interfaces and its own orientation of the contact, which takes the strain. The learned potential PET-MAD chose each cell's endings and arrangement. Our DFT code then relaxed all but the semiconductor's middle in r²SCAN (PAW, 480 eV). A barrier joins r²SCAN's Fermi level to the bulk's HSE06 band edges through the electrostatic potential in that middle, with spin–orbit coupling in the valence edge. It and the interface energy are means of the cell's two interfaces. The interface energy is against the bulk semiconductor and the strained contact, whose strain energy is the learned potential's, at the chemical potentials given, which are in the middle of any range that is left free, and against the pure element for any added atoms. That with no reservoir has each cell at the potentials that favour it least, of those that the two crystals allow. A relaxation has settled once its forces are under 0.12 eV/Å and the next step promises under 0.03 eV, or once they are under 0.35 eV/Å and two steps have gained under 0.03 eV.", "check_against_measurements": {"summary": "This method failed its comparison with measurements on such contacts. Against published hole barriers of 38 contacts on bare or terminated diamond, it was 0.62 eV off (root mean square), and 0.31 eV too high on average. The difference between two contacts or terminations was 0.66 eV off, which ties with the 0.67 eV of predicting none. Compounds and interface energies are unchecked. That comparison came before terminated faces were made to keep their order, and a rerun of most of those cases was no better. The calculated gap is 5.30 eV, against a measured 5.47 (as quoted by Baumann and Nemanich, Journal of Applied Physics 83, 2072, 1998). So these values are this method's, and aren't known to be a real contact's.", "properties": {}}, "notes": ["with one cell, the barrier is that of the arrangement found, and another search could give a different one", "the interface energy includes the added atoms' binding, against their own gas or crystal, so it can be negative", "every interface is clean and at 0 K; the search lets the outer 3 to 4 Å of each crystal mix, which for a reactive metal can take up most or all of the contact, as that may be only 11 Å thick", "the search is short and can miss the lowest arrangement, and the barriers have no image lowering or band bending", "the k-mesh is shifted to leave out the zone's centre, so states at a band's very edge aren't sampled; a negative barrier means that the Fermi level lies in the band, and its size is rough", "VASP supplied the band edges' small steps from the k-mesh to the true extrema, and the spin–orbit shift", "each face has one terminating atom for each of its outer atoms, and the search favoured arrangements that keep that layer on it under the contact"], "electron_barrier_eV": 3.04, "hole_barrier_eV": 2.26, "hse06_band_gap_eV": 5.3, "interface_energy_J_per_m2": -0.05, "interface_energy_with_no_reservoir_J_per_m2": 0.02, "values_are": "means over the cells", "cells_without_a_result": 0, "barrier_standard_error_eV": 0.52, "barrier_standard_error_is": "from the 0.52 eV by which such a contact's cells usually scatter", "chemical_potentials_against_the_elements_eV": {"C": 0.0, "Ni": -0.16, "B": -0.48}, "cells": [{"contact_face": "(011)", "contact_strains_percent": [-2.0, -4.0], "area_angstrom2": 38.0, "formula": "C120B16Ni46O12", "electron_barrier_eV": 3.04, "hole_barrier_eV": 2.26, "interface_energy_J_per_m2": -0.05, "rough_electron_barriers_at_the_semiconductors_upper_and_lower_faces_from_the_field_in_its_middle_eV": [3.19, 2.88], "k_mesh": [6, 4, 1], "largest_force_eV_per_angstrom": 0.26, "relaxation_settled": true, "thickest_mixed_layer_angstrom": 0.0, "contact_atoms": 62, "contact_atoms_over_3.6_angstrom_from_the_semiconductors": 54, "structure_from_the_learned_potential": {"lattice_angstrom": [[5.035, 0.0, 0.0], [0.0, 7.553, 0.0], [0.226, -1.645, 35.903]], "species": ["Ni", "Ni", "Ni", "Ni", "B", "B", "Ni", "Ni", "Ni", "Ni", "B", "B", "Ni", "Ni", "Ni", "Ni", "O", "O", "O", "O", "O", "O", "C", "C", "C", "C", "C", "C", "C", "C", "C", "C", "C", "C", "C", "C", "C", "C", "C", "C", "C", "C", "C", "C", "C", "C", "C", "C", "C", "C", "C", "C", "C", "C", "C", "C", "C", "C", "C", "C", "C", "C", "C", "C", "C", "C", "C", "C", "C", "C", "C", "C", "C", "C", "C", "C", "C", "C", "C", "C", "C", "C", "C", "C", "C", "C", "C", "C", "C", "C", "C", "C", "C", "C", "C", "C", "C", "C", "C", "C", "C", "C", "C", "C", "C", "C", "C", "C", "C", "C", "C", "C", "C", "C", "C", "C", "C", "C", "C", "C", "C", "C", "C", "C", "C", "C", "C", "C", "C", "C", "C", "C", "C", "C", "C", "C", "C", "C", "C", "C", "C", "C", "O", "O", "O", "O", "O", "O", "Ni", "Ni", "Ni", "Ni", "B", "Ni", "Ni", "B", "B", "B", "Ni", "Ni", "Ni", "Ni", "Ni", "Ni", "Ni", "Ni", "B", "B", "Ni", "Ni", "Ni", "Ni", "B", "B", "Ni", "Ni", "Ni", "Ni", "Ni", "Ni", "Ni", "Ni", "B", "B", "Ni", "Ni", "Ni", "Ni", "B", "B", "Ni", "Ni", "Ni", "Ni"], "cartesian_positions_angstrom": [[2.882, 5.16, -14.338], [0.066, 1.374, -14.305], [1.906, 7.359, -13.994], [1.045, 3.57, -13.976], [3.324, 1.088, -13.496], [4.644, 4.84, -13.425], [3.642, 3.106, -13.27], [4.23, 6.869, -13.238], [1.182, 5.62, -12.534], [1.775, 1.804, -12.5], [0.79, 0.097, -12.433], [2.117, 3.833, -12.344], [4.439, 1.281, -11.809], [3.5, 5.092, -11.766], [0.304, 3.56, -11.659], [2.45, 7.275, -11.312], [3.734, 6.322, -10.2], [1.225, 6.345, -10.137], [0.065, 3.816, -9.692], [4.99, 1.219, -9.68], [2.503, 1.246, -9.686], [2.557, 3.793, -9.674], [3.35, 6.286, -8.896], [1.669, 6.298, -8.881], [1.288, 3.789, -8.857], [1.278, 1.24, -8.852], [3.774, 1.242, -8.848], [3.732, 3.785, -8.845], [3.748, 5.044, -8.025], [3.737, 7.537, -8.016], [1.301, 5.045, -8.018], [1.26, 2.513, -8.01], [1.295, 7.545, -8.002], [3.78, 2.512, -8.004], [5.04, 5.066, -7.157], [5.036, 7.516, -7.151], [5.039, 2.516, -7.118], [2.52, 2.516, -7.108], [2.522, 5.014, -7.087], [2.522, 0.024, -7.081], [5.038, 3.787, -6.242], [5.037, 1.245, -6.242], [5.037, 6.292, -6.235], [2.522, 1.265, -6.209], [2.519, 6.293, -6.213], [2.52, 3.773, -6.211], [1.257, 1.257, -5.339], [3.783, 3.774, -5.336], [3.785, 1.257, -5.334], [1.256, 3.775, -5.337], [3.78, 6.294, -5.337], [1.259, 6.294, -5.334], [3.784, 2.515, -4.446], [3.779, 5.036, -4.449], [1.257, 0.001, -4.448], [3.778, -0.003, -4.447], [1.256, 5.033, -4.449], [1.252, 2.515, -4.45], [2.518, 0.0, -3.561], [2.518, 2.518, -3.561], [2.518, 5.036, -3.561], [0.0, 0.0, -3.561], [0.0, 2.518, -3.561], [0.0, 5.036, -3.561], [2.518, 1.259, -2.67], [2.518, 3.777, -2.67], [2.518, 6.294, -2.67], [0.0, 1.259, -2.67], [0.0, 3.777, -2.67], [5.036, 6.294, -2.67], [3.777, 6.294, -1.78], [3.777, 1.259, -1.78], [3.777, 3.777, -1.78], [1.259, 6.294, -1.78], [1.259, 1.259, -1.78], [1.259, 3.777, -1.78], [3.777, 7.553, -0.89], [3.777, 2.518, -0.89], [3.777, 5.036, -0.89], [1.259, 7.553, -0.89], [1.259, 2.518, -0.89], [1.259, 5.036, -0.89], [0.0, 5.036, 0.0], [0.0, 0.0, 0.0], [0.0, 2.518, 0.0], [2.518, 5.036, 0.0], [2.518, 0.0, 0.0], [2.518, 2.518, 0.0], [0.0, 6.294, 0.89], [0.0, 1.259, 0.89], [0.0, 3.777, 0.89], [2.518, 6.294, 0.89], [2.518, 1.259, 0.89], [2.518, 3.777, 0.89], [1.259, 3.777, 1.78], [1.259, 6.294, 1.78], [1.259, 1.259, 1.78], [3.777, 3.777, 1.78], [3.777, 6.294, 1.78], [3.777, 1.259, 1.78], [1.259, 5.036, 2.67], [1.259, 7.553, 2.67], [1.259, 2.518, 2.67], [3.777, 5.036, 2.67], [3.777, 7.553, 2.67], [3.777, 2.518, 2.67], [2.518, 2.518, 3.561], [2.518, 5.036, 3.561], [2.518, 0.0, 3.561], [5.036, 2.518, 3.561], [5.036, 5.036, 3.561], [5.036, 0.0, 3.561], [2.512, 1.26, 4.445], [2.509, 3.776, 4.453], [5.032, 3.775, 4.453], [2.513, 6.294, 4.449], [-0.002, 1.26, 4.449], [5.032, 6.293, 4.45], [3.767, 1.264, 5.32], [3.77, 6.295, 5.327], [3.769, 3.769, 5.328], [1.256, 3.784, 5.359], [1.258, 1.248, 5.348], [1.258, 6.287, 5.354], [3.766, 0.028, 6.188], [3.77, 5.008, 6.195], [3.773, 2.517, 6.213], [1.258, 2.516, 6.226], [1.257, 7.521, 6.26], [1.263, 5.056, 6.274], [4.988, 7.552, 7.1], [-0.01, 2.515, 7.116], [2.55, 7.541, 7.13], [2.516, 2.515, 7.131], [4.992, 5.043, 7.138], [2.564, 5.039, 7.164], [5.032, 3.779, 7.951], [5.022, 1.255, 7.963], [4.616, 6.309, 7.951], [2.521, 1.249, 7.972], [2.952, 6.288, 7.993], [2.56, 3.77, 7.991], [3.762, 1.266, 8.802], [1.229, 1.253, 8.797], [0.101, 3.698, 9.181], [2.612, 3.679, 9.222], [0.056, 6.432, 9.213], [2.552, 6.339, 9.293], [3.818, 7.25, 10.394], [0.261, 5.049, 10.502], [2.735, 4.95, 10.771], [0.68, 1.156, 10.968], [3.96, 0.759, 12.015], [1.214, 3.261, 12.05], [2.159, 7.047, 12.077], [4.422, 4.445, 12.069], [1.183, 5.274, 12.269], [2.212, 1.528, 12.304], [4.615, 6.44, 12.56], [3.828, 2.655, 12.637], [2.839, 4.841, 13.228], [0.544, 1.076, 13.288], [3.159, 0.562, 13.968], [0.223, 4.343, 13.975], [1.32, 6.498, 14.38], [2.053, 2.736, 14.382], [3.518, 3.956, 14.905], [4.89, 0.165, 14.921], [4.526, 2.274, 15.117], [3.868, 6.046, 15.084], [1.973, 4.717, 15.848], [1.405, 0.945, 15.837], [2.348, 6.76, 16.153], [1.019, 2.991, 16.16], [4.592, 4.264, 16.552], [3.802, 0.479, 16.548], [0.553, 6.437, 16.896], [2.81, 2.656, 16.916], [3.065, 5.845, 17.783], [0.293, 2.068, 17.776], [1.34, 4.212, 18.216], [2.019, 0.437, 18.21], [3.523, 1.687, 18.518], [4.875, 5.468, 18.498], [4.532, 7.536, 18.854], [3.877, 3.758, 18.869], [2.005, 2.403, 19.634], [1.351, 6.176, 19.631], [2.356, 4.476, 19.979], [1.012, 0.686, 19.985], [4.542, 1.945, 20.263], [3.886, 5.723, 20.263], [0.558, 4.082, 20.76], [2.824, 0.31, 20.707]]}, "structure_relaxed_in_r2scan": {"lattice_angstrom": [[5.035, 0.0, 0.0], [0.0, 7.553, 0.0], [0.208, -1.667, 35.989]], "species": ["Ni", "Ni", "Ni", "Ni", "B", "B", "Ni", "Ni", "Ni", "Ni", "B", "B", "Ni", "Ni", "Ni", "Ni", "O", "O", "O", "O", "O", "O", "C", "C", "C", "C", "C", "C", "C", "C", "C", "C", "C", "C", "C", "C", "C", "C", "C", "C", "C", "C", "C", "C", "C", "C", "C", "C", "C", "C", "C", "C", "C", "C", "C", "C", "C", "C", "C", "C", "C", "C", "C", "C", "C", "C", "C", "C", "C", "C", "C", "C", "C", "C", "C", "C", "C", "C", "C", "C", "C", "C", "C", "C", "C", "C", "C", "C", "C", "C", "C", "C", "C", "C", "C", "C", "C", "C", "C", "C", "C", "C", "C", "C", "C", "C", "C", "C", "C", "C", "C", "C", "C", "C", "C", "C", "C", "C", "C", "C", "C", "C", "C", "C", "C", "C", "C", "C", "C", "C", "C", "C", "C", "C", "C", "C", "C", "C", "C", "C", "C", "C", "O", "O", "O", "O", "O", "O", "Ni", "Ni", "Ni", "Ni", "B", "Ni", "Ni", "B", "B", "B", "Ni", "Ni", "Ni", "Ni", "Ni", "Ni", "Ni", "Ni", "B", "B", "Ni", "Ni", "Ni", "Ni", "B", "B", "Ni", "Ni", "Ni", "Ni", "Ni", "Ni", "Ni", "Ni", "B", "B", "Ni", "Ni", "Ni", "Ni", "B", "B", "Ni", "Ni", "Ni", "Ni"], "cartesian_positions_angstrom": [[2.882, 5.154, -14.386], [0.087, 1.367, -14.388], [1.912, 7.344, -14.053], [1.06, 3.549, -14.055], [3.339, 1.073, -13.577], [4.661, 4.818, -13.471], [3.633, 3.096, -13.372], [4.276, 6.864, -13.34], [1.188, 5.618, -12.602], [1.788, 1.79, -12.569], [0.797, 0.097, -12.473], [2.129, 3.83, -12.401], [4.422, 1.286, -11.905], [3.494, 5.112, -11.846], [0.304, 3.553, -11.748], [2.427, 7.271, -11.349], [3.744, 6.292, -10.197], [1.221, 6.329, -10.14], [0.042, 3.822, -9.704], [4.986, 1.214, -9.687], [2.499, 1.243, -9.685], [2.537, 3.798, -9.665], [3.361, 6.286, -8.91], [1.66, 6.3, -8.896], [1.281, 3.797, -8.856], [1.268, 1.245, -8.856], [3.77, 1.238, -8.851], [3.743, 3.788, -8.853], [3.745, 5.046, -8.023], [3.737, 7.536, -8.017], [1.295, 5.05, -8.014], [1.257, 2.52, -8.013], [1.293, 7.545, -8.008], [3.774, 2.514, -8.011], [5.036, 5.06, -7.158], [5.035, 7.524, -7.156], [5.034, 2.52, -7.12], [2.516, 2.515, -7.108], [2.517, 5.009, -7.085], [2.518, 0.028, -7.083], [5.032, 3.786, -6.242], [5.034, 1.249, -6.245], [5.037, 6.293, -6.246], [2.518, 1.265, -6.21], [2.519, 6.294, -6.221], [2.517, 3.769, -6.213], [1.253, 1.26, -5.338], [3.778, 3.775, -5.338], [3.781, 1.261, -5.337], [1.254, 3.775, -5.339], [3.78, 6.294, -5.343], [1.258, 6.293, -5.342], [3.783, 2.518, -4.447], [3.779, 5.036, -4.451], [1.256, -0.001, -4.45], [3.78, -0.0, -4.45], [1.256, 5.035, -4.45], [1.252, 2.517, -4.448], [2.518, 0.0, -3.561], [2.518, 2.518, -3.561], [2.518, 5.036, -3.561], [0.0, 0.0, -3.561], [0.0, 2.518, -3.561], [0.0, 5.036, -3.561], [2.518, 1.259, -2.67], [2.518, 3.777, -2.67], [2.518, 6.294, -2.67], [0.0, 1.259, -2.67], [0.0, 3.777, -2.67], [5.036, 6.294, -2.67], [3.777, 6.294, -1.78], [3.777, 1.259, -1.78], [3.777, 3.777, -1.78], [1.259, 6.294, -1.78], [1.259, 1.259, -1.78], [1.259, 3.777, -1.78], [3.777, 7.553, -0.89], [3.777, 2.518, -0.89], [3.777, 5.036, -0.89], [1.259, 7.553, -0.89], [1.259, 2.518, -0.89], [1.259, 5.036, -0.89], [0.0, 5.036, 0.0], [0.0, 0.0, 0.0], [0.0, 2.518, 0.0], [2.518, 5.036, 0.0], [2.518, 0.0, 0.0], [2.518, 2.518, 0.0], [0.0, 6.294, 0.89], [0.0, 1.259, 0.89], [0.0, 3.777, 0.89], [2.518, 6.294, 0.89], [2.518, 1.259, 0.89], [2.518, 3.777, 0.89], [1.259, 3.777, 1.78], [1.259, 6.294, 1.78], [1.259, 1.259, 1.78], [3.777, 3.777, 1.78], [3.777, 6.294, 1.78], [3.777, 1.259, 1.78], [1.259, 5.036, 2.67], [1.259, 7.553, 2.67], [1.259, 2.518, 2.67], [3.777, 5.036, 2.67], [3.777, 7.553, 2.67], [3.777, 2.518, 2.67], [2.518, 2.518, 3.561], [2.518, 5.036, 3.561], [2.518, 0.0, 3.561], [5.036, 2.518, 3.561], [5.036, 5.036, 3.561], [5.036, 0.0, 3.561], [2.514, 1.261, 4.444], [2.518, 3.776, 4.45], [5.043, 3.777, 4.452], [2.516, 6.294, 4.45], [0.005, 1.258, 4.445], [5.039, 6.294, 4.452], [3.774, 1.268, 5.315], [3.775, 6.292, 5.329], [3.779, 3.772, 5.328], [1.265, 3.785, 5.361], [1.262, 1.254, 5.35], [1.262, 6.294, 5.359], [3.772, 0.035, 6.187], [3.784, 5.008, 6.205], [3.776, 2.513, 6.217], [1.264, 2.515, 6.233], [1.258, 7.532, 6.263], [1.268, 5.062, 6.281], [4.992, 7.553, 7.106], [-0.002, 2.52, 7.123], [2.55, 7.548, 7.127], [2.52, 2.518, 7.132], [5.006, 5.048, 7.15], [2.569, 5.041, 7.16], [5.032, 3.781, 7.975], [5.03, 1.255, 7.962], [4.626, 6.313, 7.961], [2.531, 1.255, 7.972], [2.941, 6.293, 7.991], [2.562, 3.772, 8.002], [3.768, 1.274, 8.802], [1.226, 1.251, 8.805], [0.05, 3.703, 9.219], [2.574, 3.686, 9.245], [0.044, 6.443, 9.224], [2.535, 6.323, 9.273], [3.778, 7.225, 10.416], [0.264, 5.072, 10.546], [2.75, 4.866, 10.834], [0.655, 1.108, 10.986], [3.958, 0.735, 12.026], [1.258, 3.198, 12.061], [2.133, 6.962, 12.076], [4.451, 4.388, 12.093], [1.161, 5.211, 12.333], [2.235, 1.454, 12.308], [4.587, 6.401, 12.585], [3.835, 2.613, 12.662], [2.841, 4.774, 13.266], [0.555, 1.03, 13.308], [3.149, 0.498, 13.973], [0.236, 4.277, 14.009], [1.318, 6.439, 14.387], [2.05, 2.674, 14.413], [3.512, 3.892, 14.935], [4.893, 0.107, 14.934], [4.528, 2.218, 15.136], [3.86, 5.997, 15.098], [1.973, 4.663, 15.878], [1.402, 0.884, 15.863], [2.345, 6.706, 16.16], [1.019, 2.938, 16.17], [4.596, 4.214, 16.567], [3.798, 0.427, 16.56], [0.543, 6.386, 16.903], [2.817, 2.604, 16.929], [3.055, 5.801, 17.804], [0.302, 2.023, 17.801], [1.338, 4.159, 18.242], [2.019, 0.384, 18.23], [3.523, 1.637, 18.53], [4.872, 5.421, 18.509], [4.537, 7.491, 18.856], [3.869, 3.717, 18.876], [2.015, 2.354, 19.658], [1.334, 6.12, 19.658], [2.352, 4.428, 20.0], [1.008, 0.648, 19.989], [4.536, 1.905, 20.272], [3.873, 5.684, 20.27], [0.543, 4.035, 20.77], [2.827, 0.262, 20.699]]}}], "notes_on_the_results": {"notes": ["the search could add or remove atoms at the chemical potentials given, as if from a reservoir, and the interface energy includes what that gained; had the two crystals been their only source, with pure elements left over, the same cells would give 0.02 J/m², or less if those elements reacted in turn"]}, "run_times": ["structure search with the learned potential PET-MAD (194 atoms): 1,679 s on 16 vCPUs (AMD EPYC).", "r²SCAN relaxation in our DFT code (194 atoms): 606 s on 16 vCPUs (AMD EPYC).", "r²SCAN single point in our DFT code (194 atoms): 1,777 s on 16 vCPUs (AMD EPYC)."]}